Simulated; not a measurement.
{"formula": "CaCu4Al8", "space_group": "I4/mmm", "property": "phonon-limited electrical resistivity", "method": {"name": "Harmonic phonons and their coupling to the electrons by linear response in r²SCAN, without spin–orbit coupling, and then the Boltzmann equation, whose result our own script scales to the converged plasma energy", "program": "dft", "known_error": "In our tests it gave 0.35 to 1.6 times the measured resistivities of 37 compounds, and typically 0.85 times."}, "notes": ["The mesh of phonons stands for a supercell 15 Å wide. The electrons' smearing of 0.4 eV, with which the phonons were calculated, can hide a weak charge-density wave. For the sums over the Fermi surface, the phonons and their coupling were interpolated onto a much denser mesh.", "The resistivity that is given without an axis is the inverse of the conductivity's mean over directions, the mean free path is a mean too, and the plasma energy a root mean square.", "In our tests on 20 superconductors, λ in r²SCAN was typically 1.5 times the value inferred from experiment."], "caution": "Some of these results are doubtful; see the notes after them.", "structure": {"cell": {"a": 8.775, "c": 5.097}, "sites": [["Ca", "2a", 0, 0, 0], ["Cu", "8f", 0.25, 0.25, 0.25], ["Al", "8i", 0.3482, 0, 0], ["Al", "8j", 0.2794, 0.5, 0]], "relaxed_in": "r²SCAN", "starting_structure": "a calculated one from the Materials Project"}, "values": {"resistivity_300K_microohm_cm": 10, "resistivity_by_axis_300K_microohm_cm": {"a": 10, "c": 9.8}, "resistivity_rise_300K_percent_per_K": 0.39, "resistivity_77K_microohm_cm": 1.1, "resistivity_of_8nm_wire_along_best_of_three_axes_300K_microohm_cm": 25, "current_weighted_mean_free_path_300K_nm": 20, "drude_lifetime_300K_fs": 23, "electronic_thermal_conductivity_by_wiedemann_franz_300K_W_per_m_K": 72, "plasma_energy_eV": 4.6, "plasma_energy_by_axis_eV": {"a": 4.6, "c": 4.6}, "root_mean_square_fermi_speed_1e6_m_per_s": 0.77, "states_of_both_spins_at_fermi_level_per_eV_per_atom": 0.2, "electron_phonon_coupling_lambda": 0.19, "transport_electron_phonon_coupling": 0.2, "phonon_energy_below_which_half_of_the_transport_coupling_lies_meV": 24, "phonon_energy_below_which_half_of_the_resistivity_at_77K_lies_meV": 16}, "ground_state": {"method": "r²SCAN", "program": "dft", "energy_above_hull_meV_per_atom": 0, "magnetic_order": "none"}, "notes_on_the_results": {"notes": ["In μΩ cm, the resistivity is 1207 times the transport coupling, λ_tr, over the square of the plasma energy in eV, times 0.91 for how fully 300 K excites the phonons, and times 1.00 for the rest: the current favours the states that scatter least, and the bands change within kT of the Fermi level. The rise with temperature and the value at 77 K are by Ziman's formula, which at 77 K lay 10 to 80% above the full Boltzmann equation in our tests.", "The wire is a square one along a, the best of three directions at right angles, whose walls scatter every electron diffusely. Wires in other directions may differ: in our two tests on cubic metals, they gave up to 7% more in NiAl, and about twice as much in ReO₃.", "The mean free path isn't scaled to the converged plasma energy, and its convergence with the mesh for the Fermi surface wasn't checked. With an eighth of the points on the mesh for the Fermi surface, the resistivity comes out within 1%, and the wire's differs by under 1%. The full mesh's density of states is within 3% of the converged one. The phonons' own mesh wasn't refined. The phonons were calculated directly at none of the wavevectors that would double the primitive cell, so an instability there could be missed."]}, "run_times": {"this_property": ["r²SCAN single point, 2 runs (13 atoms): 3 s (45 k-points) and 10 s (500 k-points) on 4 vCPUs (AMD EPYC 9R45).", "r²SCAN relaxation (13 atoms, 180 k-points, 4 steps): 18 s on 4 vCPUs (Intel Xeon Platinum 8259CL).", "r²SCAN DFPT electron–phonon coupling with its ground state, Boltzmann resistivity and Eliashberg equations (13 atoms, 6×6×6 k-mesh, 3×3×3 q-mesh, 16×16×16 fine k- and q-mesh): 29 min on 60 vCPUs (Intel Xeon).", "Together these used 29 vCPU-hours."]}}